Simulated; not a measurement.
{"formula": "NaCuPtO4", "space_group": "C2/m", "property": "Bader charges", "method": {"name": "r²SCAN+U (U = 3 eV on Cu), with Bader's analysis of the density", "program": "our DFT code", "known_error": "In our tests on over 100 crystals, our DFT code's and VASP's mean charges of an element differed by 0.01 e in the median, and by about 0.3 e at most, in perchlorates, where our DFT code's match a calculation with all the electrons."}, "notes": ["Sites are numbered by element in the order of the structure's list, and are given only where an element's atoms differ by 0.05 e or more.", "A Bader charge is not an oxidation state: in a salt it's usually smaller, and in an alloy it also counts how the atoms share the space.", "Our own script averages the atoms' charges, and gives any maximum of the density on a bond between two like atoms of a non-metal or metalloid to those atoms.", "Electrons between the atoms, as in an electride, count as an atom's unless the density has a maximum there.", "The values leave out spin–orbit coupling.", "The remaining notes are on the crystal's structure and ground state.", "r²SCAN+U can choose the wrong magnetic order, or give one to a crystal that really has none.", "With a U, an order of the d orbitals can distort a crystal far more than it really does."], "caution": "The crystal's structure or ground state is in some doubt; see the notes after the results.", "values": {"mean_charges_e": {"Na": 0.88, "Cu": 1.24, "Pt": 1.71, "O": -0.96}, "charges_of_unlike_sites_e": {"O1": -0.94, "O2": -0.92, "O3": -0.98}, "mean_basin_volumes_Å3": {"Na": 8.6, "Cu": 10.0, "Pt": 12.8, "O": 13.3}}, "structure": {"cell": {"a": 11.022, "b": 6.206, "c": 5.787, "beta": 121.09}, "sites": [["Na", "4i", 0.4104, 0, 0.6438], ["Cu", "2a", 0, 0, 0], ["Cu", "2c", 0, 0, 0.5], ["Pt", "4e", 0.25, 0.25, 0], ["O", "4i", 0.245, 0, 0.2148], ["O", "4i", 0.2775, 0, 0.8196], ["O", "8j", 0.0397, 0.2014, 0.7713]], "relaxed_in": "r²SCAN+U (U = 3 eV on Cu)", "starting_structure": "a calculated one from the Alexandria database"}, "ground_state": {"method": "r²SCAN+U", "program": "our DFT code", "energy_above_hull_meV_per_atom": 24, "magnetic_order": "antiferromagnetic"}, "notes_on_the_results": {"notes": ["The remaining notes are on the crystal's structure and ground state.", "The crystal's relaxation began in space group Imma with 14 atoms in the primitive cell, and didn't keep that symmetry.", "Against the structure on which the magnetic orders were first compared, the lowest one's relaxation strains the crystal by up to 1.1% and shifts atoms by up to 0.16 Å.", "The crystal comes out as a metal with its U, which suits insulators: a U favours moments, and an order of charges or orbitals that would open a gap can be missed."]}, "run_times": {"this_property": ["Our DFT code, r²SCAN+U single point with Bader charges (28 atoms, 288 k-points, spin-polarised): 2.8 min on 16 vCPUs (Intel Xeon)."]}}